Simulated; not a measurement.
{"formula": "TiCo3", "space_group": "P6_3/mmc", "property": "electric field gradients and quadrupole couplings", "method": {"name": "r²SCAN", "program": "dft", "known_error": "In our tests on 74 crystals, none a known magnet or with a U, 83 quadrupole couplings lay typically 10% from the measured ones, but small ones can be far off, and in four salts with nearly degenerate d orbitals Fe's Mössbauer splittings were mostly 1.6 to 3 times too large."}, "notes": ["The gradients are for atoms at rest. Vzz is the tensor's principal value of largest size. A coupling is the size of eQVzz/h, for the isotope's tabulated quadrupole moment Q (Stone, IAEA, INDC(NDS)-0833, 2021).", "The gradients are those of the magnetic state, whose order, uneven filling of the orbitals or slight distortion can give a site a gradient or an asymmetry that the structure's symmetry forbids. Where it makes a site's atoms differ, the largest is given. An NQR line leaves out the hyperfine field of that order, which would split it.", "The remaining notes are on the crystal's structure and ground state.", "r²SCAN puts the magnetic metals Cr, Fe and Co too low in energy beside many of their compounds, so one that has been made can seem unstable, most of all where that element is among its competing phases.", "r²SCAN can give a metal moments that are too large, or that the real one lacks, and can choose the wrong order."], "caution": "Some of these results are doubtful; see the notes after them.", "values": {"sites": {"Ti": {"Vzz_1e21_V_per_m2": -1.5, "asymmetry": 0.0, "isotope": "49Ti", "quadrupole_coupling_size_MHz": 8.98, "highest_NQR_line_MHz": 1.93}, "Co": {"Vzz_1e21_V_per_m2": -0.96, "asymmetry": 0.88, "Vzz_axis": "at right angles to c", "isotope": "59Co", "quadrupole_coupling_size_MHz": 9.75, "highest_NQR_line_MHz": 1.92}}}, "structure": {"cell": {"a": 5.036, "c": 4.24}, "sites": [["Ti", "2c", "1/3", "2/3", 0.25], ["Co", "6h", 0.8382, 0.6764, 0.25]], "relaxed_in": "r²SCAN", "starting_structure": "a calculated one from the Open Quantum Materials Database"}, "ground_state": {"method": "r²SCAN", "program": "dft", "energy_above_hull_meV_per_atom": 97, "magnetic_order": "ferrimagnetic"}, "notes_on_the_results": {"notes": ["By Löwdin's projections, Co's d orbitals hold 7.83 electrons, and dxy + dx²−y² − (dxz + dyz)/2 − dz² is +0.01, with z along the axis of Vzz. These counts move charge from anions to cations, so they compare only between sites with like neighbours, and to about 0.03 electron. A positive imbalance makes Vzz more positive, but uneven p orbitals, which aren't counted, often outweigh it.", "At Ti, a coarser mesh of k-points may change the gradient by up to a quarter, or by 0.04 × 10²¹ V/m² where it is small.", "Where the asymmetry is near 1, Vzz's sign and axis say little.", "The remaining notes are on the crystal's structure and ground state.", "Another structure of this formula, a measured one (COD 1523987) in space group Pm-3m, lies 53 meV per atom below the crystal."]}, "run_times": {"this_property": ["r²SCAN single point with electric field gradients, 2 runs (8 atoms, spin-polarised): 33 s (2,535 k-points) and 69 s (4,864 k-points) on 16 vCPUs (Intel Xeon).", "r²SCAN single point (8 atoms, 1,200 k-points, spin-polarised): 2.3 min on 4 vCPUs (Intel Xeon).", "Together these used 36 vCPU-minutes."]}}